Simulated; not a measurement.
{"formula": "YMg2Pt2", "space_group": "I4/mmm", "property": "electric field gradients and quadrupole couplings", "method": {"name": "r²SCAN", "program": "dft", "known_error": "These runs use's own PAW data, which differ from the ground state's."}, "notes": ["The gradients are for atoms at rest. Vzz is the tensor's principal value of largest size. A coupling is the size of eQVzz/h, for the isotope's tabulated quadrupole moment Q (Stone, IAEA, INDC(NDS)-0833, 2021).", "Spin–orbit coupling is left out, which can move the gradients at and beside Pt. In our tests it moved some heavy elements' by next to nothing, and Bi's in Bi₂Se₃ by over half.", "We haven't compared a gradient at Pt with measurement, so the known error doesn't cover it."], "caution": "Some of these results are doubtful; see the notes after them.", "values": {"sites": {"Y": {"Vzz_1e21_V_per_m2": 6.81, "asymmetry": 0.0}, "Mg": {"Vzz_1e21_V_per_m2": -0.36, "asymmetry": 0.0, "isotope": "25Mg", "quadrupole_coupling_size_MHz": 1.75, "highest_NQR_line_MHz": 0.526}, "Pt": {"Vzz_1e21_V_per_m2": -23.5, "asymmetry": 0.0, "Vzz_axis": "along c (towards a neighbouring Pt)"}}}, "structure": {"cell": {"a": 3.991, "c": 12.442}, "sites": [["Y", "2a", 0, 0, 0], ["Mg", "4d", 0, 0.5, 0.25], ["Pt", "4e", 0, 0, 0.3928]], "relaxed_in": "r²SCAN", "starting_structure": "a calculated one from the Alexandria database"}, "ground_state": {"method": "r²SCAN", "program": "dft", "energy_above_hull_meV_per_atom": 53, "magnetic_order": "none"}, "notes_on_the_results": {"notes": ["By Löwdin's projections in the DFT code, Pt's d orbitals hold 9.34 electrons, and dxy + dx²−y² − (dxz + dyz)/2 − dz² is +0.02, with z along the axis of Vzz. These counts move charge from anions to cations, so they compare only between sites with like neighbours, and to about 0.03 electron. A positive imbalance makes Vzz more positive, but uneven p orbitals, which aren't counted, often outweigh it.", "The gradient at Pt is what is left of large parts that cancel.", "At Y and Mg, a coarser mesh of k-points may change the gradient by up to a quarter, or by 0.04 × 10²¹ V/m² where it is small."]}, "run_times": {"this_property": ["r²SCAN single point with electric field gradients (5 atoms, 3,969 k-points): 69 s on 4 vCPUs (Intel Xeon).", "r²SCAN single point with electric field gradients on a coarser k-mesh as a check (5 atoms, 1,944 k-points): 33 s on 4 vCPUs (Intel Xeon).", "r²SCAN single point (5 atoms, 972 k-points): 13 s on 4 vCPUs (Intel Xeon).", "Together these used 7.7 vCPU-minutes."]}}